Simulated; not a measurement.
{"material": "amorphous SiO₂/largely crystalline HfO₂ with an oxide layer of Tl, at 3.6×10¹⁴ cations/cm²", "family": "thinner and thicker dipole layers between amorphous silica and largely crystalline hafnia", "design": {"dopant": "Tl", "codopant": null, "share": 50, "cations": 4}, "added_cations_1e14_per_cm2": {"Tl": 3.63}, "method": "Learned potentials made this structure. NEP89 quenched the two films, and PET-MAD relaxed them, and then, with every mass set to 25 u, melted the middle of the stack at 5000 K, held it at 3200 K for 4.5 ps, cooled it to 1400 K in 9 ps and then to 100 K, and relaxed it. r²SCAN at 500 eV (PAW, Γ point, dipole correction) then relaxed it for up to 12 steps, towards 0.12 eV/Å. Atoms tagged 0 stayed where the potentials put them, and those tagged 2 moved as one body. The undoped stacks' and crystalline oxides' values were calculated beforehand in the DFT code, with the same PAW files. A threshold shift is the vacuum step of a blank, which is the same stack with a layer of HfO₂, less this stack's. The blank's layer has as many cations as this one. What HSE06 adds to the blank is taken from a blank with eight. No cell was tested for whether bonds still join the silica to the hafnia.", "check_against_measurements": "At this dose the method failed its check. With La, Al and Y, mean shifts from the blank were 0.165 V off, where predicting no shift gives 0.166, though the three came out in the measured order. From the stack with no layer, which wasn't the check's zero, they were 0.05 V off. The measured values were interpolated or scaled from other doses, and the other elements and quantities are unchecked at this one. No measured shift was compared for Tl.", "limits": "There is no silicon channel, gate metal or fixed charge, and the layer was put at the interface by hand. The potentials have no explicit long-range electrostatics. PET-MAD's energies favour large dipoles more than r²SCAN's do, so it probably exaggerates differences between layers. The slab's free faces can set its gap. The melt's height is fixed by an assumed volume for each oxide, which the added thickness mostly repeats.", "note": "This is one small glass. Its step scatters from glass to glass by 0.6 to 1.2 V, depending on the layer, so only the mean of many is a prediction. A state's shares are as the DFT code divides it among the atoms, and another division would give other shares.", "zero_of_the_shifts": "The blank only adds HfO₂ to HfO₂, which should shift nothing, yet its vacuum step lies 0.21 ± 0.05 V from that of the stack with no layer, for an unknown cause. So the zero of these shifts is unsure by about that much, and those from the blank were mostly more negative than the measured ones.", "threshold_shift_of_all_cells_V": {"mean": -0.675, "standard_error": 0.078, "cells": 127, "mean_from_the_stack_with_no_layer": -0.463}, "r2SCAN": {"vacuum_step_hafnia_less_silica_eV": 0.166, "slab_gap_eV": 3.447, "highest_filled_state_shares": {"Si": 0.0, "O": 0.93, "Hf": 0.05, "Tl": 0.01}, "lowest_empty_state_shares": {"Si": 0.3, "O": 0.61, "Hf": 0.0, "Tl": 0.09}, "threshold_shift_V": -2.139, "largest_force_left_eV_per_angstrom": 0.055, "dopants": {"Tl": {"effective_coordination_number": 3.8, "oxygen_bond_angstrom": 2.682, "share_of_its_oxygens_on_Si": 0.6, "share_of_its_oxygens_on_Hf": 0.8}}, "Si_O_Si_bridges": 42, "oxygens_on_one_Si": 11, "O_O_bonds": 0}, "structure_from_the_learned_potentials": {"cell_angstrom": [10.5, 10.5, 28.0], "elements": "Si O O O O O Si Si Si O O Si O O O O Si O Si O O Si Si O O O Si O O Si O O Si Si O Si O Si O O Si Si Si O O O O O Si O O O O O O O O O Si O O O Si O Si O Si O O O Si O Hf Hf Hf O O O O O O O O O O O O Hf Hf Hf O O Hf Hf Hf O Hf Hf O Hf Hf O O O O O Hf O O O Hf Hf O Hf O O O Hf O Hf O O O O O O O O Hf O O O O O O Hf Hf Hf O Hf O O O O Tl O Tl Tl O Tl", "tags": "111000101110100101011000000101000111100011001001010100101011011010010101222211222112211111121122212121211122111121112212211112222212212122211122111111", "positions_angstrom": [[9.484, 5.803, 11.431], [8.987, 5.467, 9.929], [4.324, 0.135, 9.99], [1.648, 9.165, 5.677], [3.771, 7.743, 5.299], [7.476, 1.032, 5.94], [3.217, 2.248, 12.329], [8.667, 5.42, 8.353], [7.686, 3.238, 15.616], [2.532, 3.713, 12.164], [6.799, 0.15, 16.335], [5.131, 8.196, 6.086], [2.018, 1.22, 11.902], [7.151, 5.95, 8.233], [3.136, 3.356, 7.242], [2.008, 9.802, 15.181], [9.757, 3.975, 6.331], [8.404, 5.231, 12.451], [4.71, 3.02, 7.214], [4.442, 2.356, 11.247], [1.984, 4.278, 9.523], [0.182, 9.459, 6.293], [2.316, 7.725, 5.995], [6.136, 0.165, 7.962], [9.752, 8.157, 5.956], [8.655, 4.036, 7.519], [6.038, 0.501, 6.402], [1.876, 9.733, 10.24], [9.465, 2.635, 5.526], [1.955, 4.807, 11.11], [4.958, 1.707, 6.276], [1.26, 6.576, 5.576], [10.224, 6.617, 6.141], [3.427, 9.371, 10.512], [3.855, 1.857, 13.733], [5.063, 1.639, 9.976], [9.74, 6.265, 15.32], [5.891, 5.716, 7.244], [1.317, 1.88, 8.544], [0.708, 3.971, 7.048], [7.154, 0.048, 9.2], [10.485, 8.328, 12.961], [0.189, 0.71, 8.703], [9.818, 6.382, 7.712], [3.481, 8.857, 12.052], [0.458, 9.828, 7.869], [9.933, 0.17, 5.577], [6.648, 1.209, 10.204], [9.016, 1.282, 6.293], [2.794, 6.177, 11.474], [6.062, 6.858, 6.07], [10.358, 0.719, 10.277], [9.345, 1.273, 7.914], [4.539, 5.926, 8.136], [3.79, 7.942, 9.862], [2.402, 7.455, 7.605], [2.49, 6.446, 16.168], [9.585, 5.311, 5.402], [1.007, 0.145, 11.272], [1.183, 2.193, 16.492], [4.741, 8.423, 7.657], [1.407, 7.611, 13.188], [9.692, 7.804, 15.803], [5.104, 2.772, 8.759], [2.915, 7.382, 12.602], [5.697, 9.625, 5.58], [1.774, 3.389, 8.113], [0.43, 5.078, 11.554], [5.662, 4.224, 6.644], [9.715, 8.612, 14.362], [3.788, 7.325, 8.412], [8.067, 9.397, 9.569], [4.32, 4.372, 22.261], [7.82, 9.624, 22.279], [6.07, 1.707, 21.164], [7.82, 0.592, 20.887], [2.7, 7.182, 19.038], [3.817, 7.118, 13.883], [6.072, 8.33, 22.648], [4.321, 3.119, 20.676], [7.824, 8.373, 20.694], [6.648, 2.468, 14.618], [8.957, 3.643, 14.69], [6.068, 5.519, 22.694], [6.067, 0.273, 22.7], [6.993, 7.248, 14.146], [3.966, 4.458, 17.829], [3.235, 8.256, 15.592], [4.652, 8.422, 18.54], [2.358, 5.606, 17.88], [6.09, 7.009, 19.057], [4.32, 0.591, 20.879], [7.771, 8.053, 18.6], [0.644, 2.492, 18.407], [4.32, 9.626, 22.276], [0.82, 0.593, 20.88], [0.82, 4.373, 22.267], [7.644, 0.86, 18.11], [4.322, 8.371, 20.693], [8.133, 5.616, 14.392], [7.819, 4.371, 22.265], [4.615, 9.614, 14.974], [2.57, 0.276, 22.697], [9.666, 7.4, 11.875], [6.085, 1.819, 18.997], [0.805, 4.438, 18.038], [2.572, 6.962, 21.174], [9.567, 3.08, 22.64], [0.205, 9.818, 12.374], [4.202, 1.602, 16.634], [4.358, 2.65, 18.419], [0.316, 8.957, 18.656], [9.573, 8.332, 22.65], [6.494, 8.807, 15.326], [9.415, 1.784, 19.041], [6.308, 9.57, 18.633], [7.821, 5.847, 20.881], [9.569, 1.71, 21.168], [6.986, 4.726, 15.79], [9.572, 6.963, 21.175], [2.572, 5.52, 22.694], [3.228, 9.361, 17.483], [8.978, 9.754, 18.51], [9.563, 7.259, 19.07], [2.6, 1.965, 18.995], [2.571, 3.08, 22.632], [0.816, 3.12, 20.682], [9.571, 0.275, 22.701], [2.57, 1.709, 21.163], [7.82, 3.12, 20.679], [5.128, 7.79, 16.603], [9.57, 5.52, 22.694], [0.822, 5.844, 20.88], [0.36, 8.183, 16.825], [0.821, 8.37, 20.693], [2.329, 0.546, 16.618], [0.82, 9.626, 22.275], [6.071, 6.962, 21.173], [6.069, 3.078, 22.634], [5.361, 0.988, 14.881], [8.197, 8.063, 16.5], [0.987, 0.211, 18.087], [4.322, 5.845, 20.876], [2.57, 8.332, 22.647], [8.383, 1.32, 12.924], [8.023, 2.446, 16.944], [6.653, 8.303, 11.878], [0.925, 4.014, 14.85], [6.661, 10.204, 13.759], [4.462, 4.794, 14.993]]}, "structure_after_r2SCAN": {"cell_angstrom": [10.5, 10.5, 28.0], "elements": "Si O O O O O Si Si Si O O Si O O O O Si O Si O O Si Si O O O Si O O Si O O Si Si O Si O Si O O Si Si Si O O O O O Si O O O O O O O O O Si O O O Si O Si O Si O O O Si O Hf Hf Hf O O O O O O O O O O O O Hf Hf Hf O O Hf Hf Hf O Hf Hf O Hf Hf O O O O O Hf O O O Hf Hf O Hf O O O Hf O Hf O O O O O O O O Hf O O O O O O Hf Hf Hf O Hf O O O O Tl O Tl Tl O Tl", "tags": "111000101110100101011000000101000111100011001001010100101011011010010101222211222112211111121122212121211122111121112212211112222212212122211122111111", "positions_angstrom": [[9.416, 5.648, 11.452], [8.97, 5.401, 9.918], [4.256, 0.08, 9.982], [1.648, 9.165, 5.677], [3.771, 7.743, 5.299], [7.476, 1.032, 5.94], [3.122, 2.139, 12.328], [8.667, 5.42, 8.353], [7.474, 2.905, 15.655], [2.461, 3.617, 12.168], [6.562, -0.228, 16.342], [5.131, 8.196, 6.086], [1.918, 1.112, 11.905], [7.151, 5.95, 8.233], [3.136, 3.356, 7.242], [1.746, 9.469, 15.216], [9.757, 3.975, 6.331], [8.341, 4.977, 12.413], [4.71, 3.02, 7.214], [4.337, 2.285, 11.23], [1.966, 4.249, 9.519], [0.182, 9.459, 6.293], [2.316, 7.725, 5.995], [6.136, 0.165, 7.962], [9.752, 8.157, 5.956], [8.655, 4.036, 7.519], [6.038, 0.501, 6.402], [1.82, 9.62, 10.263], [9.465, 2.635, 5.526], [1.898, 4.72, 11.119], [4.958, 1.707, 6.276], [1.26, 6.576, 5.576], [10.224, 6.617, 6.141], [3.378, 9.308, 10.546], [3.742, 1.675, 13.713], [5.002, 1.598, 9.969], [9.536, 5.984, 15.205], [5.891, 5.716, 7.244], [1.317, 1.88, 8.544], [0.708, 3.971, 7.048], [7.09, -0.015, 9.242], [10.381, 8.173, 12.977], [0.189, 0.71, 8.703], [9.818, 6.382, 7.712], [3.415, 8.754, 12.076], [0.458, 9.828, 7.869], [9.933, 0.17, 5.577], [6.576, 1.152, 10.23], [9.016, 1.282, 6.293], [2.724, 6.102, 11.423], [6.062, 6.858, 6.07], [10.332, 0.659, 10.266], [9.345, 1.273, 7.914], [4.539, 5.926, 8.136], [3.79, 7.906, 9.868], [2.402, 7.455, 7.605], [2.255, 6.068, 16.098], [9.585, 5.311, 5.402], [0.921, 0.018, 11.286], [0.866, 1.755, 16.487], [4.741, 8.423, 7.657], [1.323, 7.48, 13.168], [9.464, 7.502, 15.762], [5.104, 2.772, 8.759], [2.835, 7.266, 12.589], [5.697, 9.625, 5.58], [1.774, 3.389, 8.113], [0.37, 4.948, 11.552], [5.662, 4.224, 6.644], [9.575, 8.393, 14.368], [3.788, 7.325, 8.412], [8.052, 9.36, 9.554], [4.022, 3.892, 22.245], [7.523, 9.144, 22.263], [5.772, 1.227, 21.148], [7.522, 0.112, 20.871], [2.393, 6.73, 19.014], [3.712, 6.911, 13.859], [5.774, 7.85, 22.632], [4.024, 2.639, 20.66], [7.526, 7.894, 20.678], [6.436, 2.127, 14.662], [8.73, 3.278, 14.676], [5.77, 5.039, 22.678], [5.769, -0.207, 22.684], [6.809, 6.912, 14.116], [3.674, 4.079, 17.835], [2.972, 7.925, 15.598], [4.396, 7.986, 18.545], [2.06, 5.214, 17.804], [5.809, 6.563, 19.025], [4.022, 0.111, 20.863], [7.501, 7.61, 18.583], [0.351, 2.08, 18.406], [4.022, 9.146, 22.26], [0.522, 0.113, 20.864], [0.522, 3.893, 22.25], [7.382, 0.458, 18.132], [4.025, 7.891, 20.677], [7.932, 5.277, 14.354], [7.521, 3.891, 22.249], [4.352, 9.321, 15.035], [2.272, -0.204, 22.681], [9.56, 7.236, 11.906], [5.784, 1.378, 18.98], [0.535, 4.016, 17.989], [2.274, 6.482, 21.157], [9.269, 2.6, 22.624], [0.099, 9.66, 12.356], [3.939, 1.243, 16.65], [4.078, 2.282, 18.451], [0.033, 8.533, 18.673], [9.275, 7.852, 22.634], [6.225, 8.456, 15.332], [9.136, 1.338, 19.032], [6.029, 9.134, 18.626], [7.523, 5.367, 20.865], [9.272, 1.23, 21.152], [6.835, 4.414, 15.829], [9.274, 6.483, 21.158], [2.274, 5.04, 22.678], [2.97, 8.948, 17.498], [8.696, 9.315, 18.517], [9.274, 6.814, 19.043], [2.326, 1.529, 18.955], [2.274, 2.6, 22.616], [0.518, 2.64, 20.666], [9.274, -0.205, 22.685], [2.272, 1.229, 21.147], [7.522, 2.64, 20.663], [4.87, 7.397, 16.568], [9.272, 5.04, 22.678], [0.524, 5.364, 20.864], [0.119, 7.788, 16.828], [0.523, 7.89, 20.676], [2.073, 0.167, 16.69], [0.522, 9.147, 22.259], [5.773, 6.482, 21.157], [5.771, 2.598, 22.617], [5.106, 0.675, 14.943], [7.969, 7.72, 16.454], [0.703, -0.216, 18.118], [4.024, 5.365, 20.86], [2.272, 7.852, 22.63], [8.178, 1.006, 13.032], [7.779, 2.076, 16.971], [6.52, 8.1, 11.932], [0.694, 3.601, 14.891], [6.397, 9.85, 13.775], [4.312, 4.569, 15.036]]}, "run_times": ["melt and quench of 2 cells with the learned potential PET-MAD, 64 runs (150 atoms): 1,851 to 4,333 s each on 4 vCPUs (AMD EPYC, Intel Xeon).", "r²SCAN relaxation, 127 runs (150 atoms): 107 to 1,980 s each on 16 vCPUs (AMD EPYC, Intel Xeon).", "HSE06 single point, 4 runs (150 atoms): 478 to 861 s each on 16 vCPUs (AMD EPYC, Intel Xeon)."]}